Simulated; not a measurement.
{"formula": "Ba5Mo2O10", "space_group": "Cc", "property": "Bader charges", "method": {"name": "r²SCAN+U (U = 2.7 eV on Mo), with Bader's analysis of the density", "program": "our DFT code", "known_error": "In our tests on over 100 crystals, our DFT code's and VASP's mean charges of an element differed by 0.01 e in the median, and by about 0.3 e at most, in perchlorates, where our DFT code's match a calculation with all the electrons."}, "notes": ["Sites are numbered by element in the order of the structure's list, and are given only where an element's atoms differ by 0.05 e or more.", "A Bader charge is not an oxidation state: in a salt it's usually smaller, and in an alloy it also counts how the atoms share the space.", "Our own script averages the atoms' charges, and gives any maximum of the density on a bond between two like atoms of a non-metal or metalloid to those atoms.", "The remaining notes are on the crystal's structure and ground state.", "The gap in r²SCAN+U may be too narrow, but a U on Mo or W can also open a gap in a crystal that is really a metal.", "r²SCAN+U can choose the wrong magnetic order, or give one to a crystal that really has none.", "A U can give moments to a compound with one d electron that really has none, as it does the metal SrVO₃, and VO₂, whose ions really pair."], "caution": "The crystal's structure or ground state is in some doubt; see the notes after the results.", "structure": {"cell": {"a": 6.073, "b": 10.513, "c": 17.877, "beta": 90.46}, "sites": [["Ba", "4a", 0, 0, 0], ["Ba", "4a", 0.0042, -0.0027, 0.2283], ["Ba", "4a", 0.0137, 0.3365, 0.1156], ["Ba", "4a", 0.0079, 0.3164, 0.8825], ["Ba", "4a", 0.0249, 0.3458, 0.3451], ["Mo", "4a", 0.0117, 0.333, 0.5349], ["Mo", "4a", 0.4984, 0.1658, 0.1919], ["O", "4a", 0.2181, 0.4185, 0.6145], ["O", "4a", 0.2468, 0.2428, 0.4948], ["O", "4a", 0.234, 0.2732, 0.7454], ["O", "4a", 0.2493, 0.231, 0.2424], ["O", "4a", 0.2805, 0.098, 0.1085], ["O", "4a", 0.3033, 0.2594, 0.9726], ["O", "4a", 0.431, 0.4283, 0.364], ["O", "4a", 0.4908, 0.3153, 0.1175], ["O", "4a", 0.461, 0.0068, 0.2458], ["O", "4a", 0.4877, 0.0174, 0.9799]], "relaxed_in": "r²SCAN+U (U = 2.7 eV on Mo)", "starting_structure": "a guess, made by putting other elements into another crystal's structure, and relaxing or resizing it with learned potentials"}, "values": {"mean_charges_e": {"Ba": 1.57, "Mo": 2.56, "O": -1.29}, "charges_of_unlike_sites_e": {"Ba1": 1.58, "Ba2": 1.57, "Ba3": 1.62, "Ba4": 1.53, "Ba5": 1.53, "O1": -1.32, "O2": -1.24, "O3": -1.21, "O4": -1.26, "O5": -1.32, "O6": -1.3, "O7": -1.45, "O8": -1.32, "O9": -1.3, "O10": -1.23}, "mean_basin_volumes_Å3": {"Ba": 23.9, "Mo": 9.3, "O": 14.7}}, "ground_state": {"method": "r²SCAN+U", "program": "our DFT code", "energy_above_hull_meV_per_atom": 30, "magnetic_order": "antiferromagnetic"}, "notes_on_the_results": {"notes": ["The remaining notes are on the crystal's structure and ground state.", "A U works against bonds between atoms of Mo or W, and favours moments in their place: in our tests with r²SCAN, it removed the pairs of MoO₂'s measured structure, and took the real La₂Mo₂O₇ from 9 to 67 meV per atom above the hull. Here such atoms have moments and lie near enough to bond, so those moments, the structure and any gap may be false, and the crystal may seem more stable than it is."]}, "run_times": {"this_property": ["Our DFT code, r²SCAN+U single point with Bader charges (68 atoms, 36 k-points, spin-polarised): 8.5 min on 16 vCPUs (AMD EPYC)."]}}